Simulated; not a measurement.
{"formula": "TiIrCuZn", "space_group": "I-4m2", "property": "plasma frequency and Fermi velocity", "method": {"name": "r²SCAN", "program": "The DFT code and BoltzTraP2 26.3.1", "known_error": "In our tests on 28 metals, its plasma frequencies missed the measured ones by 13% in the median and were mostly too high, most of all in the magnets Fe and FeSn, at 1.7 and 2.6 times the measured."}, "notes": ["BoltzTraP2 interpolated the bands from 330 irreducible k-points. The sums over the Fermi surface are at 300 K, without spin–orbit coupling. The plasma frequency is Drude's, unscreened. All electrons are taken to have one mean free path λ, which isn't calculated. Correlations that make electrons heavier are left out."], "structure": {"cell": {"a": 3.878, "c": 7.268}, "sites": [["Ti", "2a", 0, 0, 0], ["Ir", "2c", 0, 0.5, 0.25], ["Cu", "2d", 0, 0.5, 0.75], ["Zn", "2b", 0, 0, 0.5]], "relaxed_in": "r²SCAN", "starting_structure": "a calculated one from the Alexandria database"}, "values": {"plasma_frequency_eV": 2.77, "rms_fermi_velocity_1e5_m_per_s": 3.05, "resistivity_times_mean_free_path_1e-16_ohm_m2": 21.8, "lowest_plasma_frequency_eV": 2.51, "highest_plasma_frequency_eV": 2.89, "resistivity_times_mean_free_path_along_best_axis_1e-16_ohm_m2": 21.6, "resistivity_times_mean_free_path_along_worst_axis_1e-16_ohm_m2": 21.8}, "ground_state": {"method": "r²SCAN", "program": "dft", "energy_above_hull_meV_per_atom": 71, "magnetic_order": "none"}, "notes_on_the_results": {"notes": ["The plasma frequency is 2.89 eV in the ab plane and 2.51 along c, with a root mean square of 2.77. On their own k-mesh, these sums have 0.43 states per eV and atom at the Fermi level.", "The resistivity times λ is 21.8 × 10⁻¹⁶ Ω m² in the ab plane and 21.6 along c, with a harmonic mean of 21.8."]}, "run_times": {"this_property": ["r²SCAN single point with band energies, 3 runs (4 atoms, 800 k-points): from 11 s (bands at 163 k-points) to 17 s (bands at 320 k-points) on 4 vCPUs (Intel Xeon), summing to 43 s.", "BoltzTraP2, band interpolation and Boltzmann transport, 2 runs (4 atoms, 4 bands): 5 s (330 irreducible k-points) and 6 s (163 irreducible k-points) on 4 vCPUs (AMD EPYC).", "Together these used 3.6 vCPU-minutes."]}}